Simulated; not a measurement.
{"formula": "TlAgMgF6", "space_group": "P4_2nm", "property": "band gap", "method": {"name": "HSE06, without phonons or spin–orbit coupling, but for the values that name the coupling", "program": "dft", "known_error": "In our tests on 80 compounds of Cu or Ag, HSE06 missed the measured gap by 0.35 eV on average, and was usually too narrow."}, "notes": ["The change that spin–orbit coupling makes to the gap is from HSE06 made self-consistent with it.", "In our tests on five halides of Tl or Pb, HSE06's gap with the coupling was 0.4 to 1.0 eV narrower than the measured one."], "structure": {"cell": {"a": 5.084, "c": 10.063}, "sites": [["Tl", "2a", 0, 0, 0], ["Ag", "2a", 0, 0, 0.3299], ["Mg", "2a", 0, 0, 0.663], ["F", "4c", 0.1748, 0.1748, 0.8204], ["F", "4c", 0.2004, 0.2004, 0.5248], ["F", "4c", 0.2243, 0.2243, 0.1464]], "relaxed_in": "r²SCAN", "starting_structure": "a calculated one from the Alexandria database"}, "values": {"band_gap_eV": 2.19, "gap_type": "indirect", "valence_top_at": "R", "conduction_bottom_at": "Γ", "least_direct_gap_eV": 2.41, "least_direct_gap_at": "Γ", "band_gap_with_spin_orbit_eV": 2.14, "least_direct_gap_with_spin_orbit_eV": 2.35}, "ground_state": {"method": "r²SCAN", "program": "dft", "energy_above_hull_meV_per_atom": 47, "band_gap_eV": 0.79, "band_gap_with_spin_orbit_eV": 0.75, "magnetic_order": "none"}, "run_times": {"this_property": ["HSE06 single point (18 atoms, 64 k-points): 35 s on 16 vCPUs (Intel Xeon).", "HSE06 single point with band energies (18 atoms, 18 k-points, bands at 2 k-points): 16 s on 16 vCPUs (Intel Xeon).", "HSE06+SOC single point with band energies (18 atoms, 18 k-points, bands at 2 k-points): 72 s on 32 vCPUs (Intel Xeon).", "Together these used 52 vCPU-minutes."]}}